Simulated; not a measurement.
{"formula": "AgSn3Se4", "space_group": "Cmmm", "property": "Mössbauer parameters", "of": {"nucleus": "119Sn"}, "method": {"name": "r²SCAN+rVV10", "program": "dft", "known_error": "In our tests its isomer shifts missed 27 measured ones by 0.12 mm/s on average, and its splittings were typically a quarter off, and too large for tin(II)."}, "notes": ["The parameters are for atoms at rest. Velocities are for the γ ray of 23.87 keV. The splitting has the sign of eQVzz, for the excited level's tabulated quadrupole moment Q of −132 mb (Stone, IAEA, INDC(NDS)-0833, 2021). A site's number counts its element's sites in the structure's order.", "The isomer shift is against CaSnO₃ or SnO₂, from the density at the nucleus by a straight line that is fitted to the measured shifts of 27 sites. How well it ranks similar crystals hasn't been tested.", "Spin–orbit coupling is left out, which can move the gradients at and beside Sn. In our tests it moved some heavy elements' by next to nothing, and Bi's in Bi₂Se₃ by over half."], "structure": {"cell": {"a": 8.216, "b": 11.621, "c": 4.141}, "sites": [["Ag", "2a", 0, 0, 0], ["Sn", "2b", 0.5, 0, 0], ["Sn", "4f", 0.25, 0.25, 0.5], ["Se", "4h", 0.2428, 0, 0.5], ["Se", "4i", 0, 0.2459, 0]], "relaxed_in": "r²SCAN+rVV10", "starting_structure": "a calculated one from the Alexandria database"}, "values": {"sites": {"Sn1": {"isomer_shift_mm_per_s": 3.35, "quadrupole_splitting_mm_per_s": -0.08, "Vzz_1e21_V_per_m2": 0.93, "asymmetry": 0.68, "Vzz_axis": "along b (towards a neighbouring Se)"}, "Sn2": {"isomer_shift_mm_per_s": 3.4, "quadrupole_splitting_mm_per_s": 0.17, "Vzz_1e21_V_per_m2": -2.03, "asymmetry": 0.06, "Vzz_axis": "along b (towards a neighbouring Se)"}}, "mean_isomer_shift_mm_per_s": 3.38}, "ground_state": {"method": "r²SCAN+rVV10", "program": "dft", "energy_above_hull_meV_per_atom": 37, "magnetic_order": "none"}, "notes_on_the_results": {"notes": ["By Löwdin's projections, Sn1's valence shell holds 1.81 s and 1.79 p electrons, of which the p orbital along the axis of Vzz holds 0.59 electrons, and the two across it 0.60 each on average; Sn2's valence shell holds 1.79 s and 1.83 p electrons, of which the p orbital along the axis of Vzz holds 0.62 electrons, and the two across it 0.60 each on average. These counts move charge from anions to cations, so they compare only between sites with like neighbours, and to about 0.03 electron. In our tests an imbalance of under 0.2 electron followed the gradient poorly. In a few test crystals an s electron was worth about +3.6 mm/s of shift, and a p electron −0.4."]}, "run_times": {"this_property": ["r²SCAN+rVV10 single point with electric field gradients, 2 runs (8 atoms): 15 s (960 k-points) and 23 s (2,000 k-points) on 16 vCPUs (AMD EPYC).", "r²SCAN+rVV10 single point (8 atoms, 432 k-points): 46 s on 4 vCPUs (AMD EPYC).", "Together these used 13 vCPU-minutes."]}}